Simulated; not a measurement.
{"material": "amorphous Si₆₄B₃₆ at 2.424 g/cm³", "family": "covalent amorphous films", "design": {"base": "B", "second": "Si", "second_percent": 64, "third": null, "third_percent": 0, "fourth": null, "fourth_percent": 0, "packing": 103}, "nominal_atomic_percent": {"B": 36.0, "Si": 64.0}, "method": "One cell of this glass, which learned potentials quenched from the melt and DFT then relaxed. One cell's values scatter about the glass's. Springs hindered gas molecules from forming while it was hot, and where there is Si they also hinder any O from bonding to C or H. The density is an input. So fast a quench leaves far more dangling bonds than a real film has, and the composition may really crystallise or unmix. VASP then calculated the cells in r²SCAN+rVV10 at one k-point, without spin. A cell counts as relaxed if no force is over 0.15 eV/Å. A learned potential proposes how the ions follow a strain or a field, and directions in which it slides are pinned. That can leave one cell's modulus a fifth too high. The moduli are Voigt's averages, an upper bound. Neighbours are counted within 0.4 Å of the sum of their covalent radii but not across four-membered rings, and their means are over the atoms other than hydrogen. The mean bond length averages each kind of bond's median, and leaves out bonds to hydrogen. The formation energy is from the elements' crystals and molecules, whose runs had their own cutoff and k-meshes, with no correction. The electrons' responses are plain r²SCAN's. The spectrum is of independent electrons on a finer mesh, with the empty bands raised by HSE06's shift. The index is at 633 nm, from ε∞ in a finite field, with that spectrum's dispersion. A defect's absorption can pull a cell's index below √ε∞.", "check_against_measurements": {"summary": "Against measurements on deposited films, at their measured densities, this method's mean error, and its root-mean-square error in a change, were: Young's modulus 15% high and 31% (9 cases, and 4 with no value); index 31% high and 76% (10 cases, and 7 with no value); dielectric constant κ 4% low and 23% (13 cases, and 1 with no value). Over amorphous materials of all sorts, they were 1% high and 2% for 50 bond lengths, and 1% high and 13% for 53 coordination numbers. The index did no better than predicting no change. No formation energy or thermal conductivity was compared.", "properties": {"Young's modulus": {"bar": "missed, with an error in a change of 31%, against a bar of 22% and 143% for predicting no change", "least_change_taken_as_resolved": "37%"}, "dielectric constant κ": {"bar": "missed, with an error in a change of 23%, against a bar of 15% and 40% for predicting no change", "least_change_taken_as_resolved": "27%"}, "mean bond length": {"bar": "missed, with an error in a change of 2.7% among films, against a bar of 2% and 22% for predicting no change", "least_change_taken_as_resolved": "4%"}, "mean coordination number": {"bar": "missed, with an error in a change of 13% (15% among films), against a bar of 10% and 69% for predicting no change", "least_change_taken_as_resolved": "17%"}}, "failed": {"refractive index": "an error in a change of 76%, against a bar of 3.5% and 18% for predicting no change"}}, "atoms_in_the_cell": {"B": 36, "Si": 64}, "density_g_per_cm3": 2.424, "youngs_modulus_gpa": 134.401, "mean_coordination": 4.52, "mean_bond_length_angstrom": 2.118, "formation_energy_ev_per_atom": 0.317, "pressure_gpa": 0.55, "bulk_modulus_gpa": 94.54, "shear_modulus_gpa": 53.204, "failures": [], "structure_from_the_learned_potential": {"cubic_cell_side_angstrom": 11.442, "positions_angstrom": {"B": [[11.023, 9.699, 2.286], [4.412, 2.4, 8.624], [5.494, 10.583, 4.197], [3.133, 1.893, 0.675], [5.116, 3.407, 7.185], [7.994, 8.689, 3.99], [0.188, 10.437, 3.766], [6.693, 7.464, 3.803], [10.604, 11.374, 2.973], [4.746, 11.112, 9.926], [1.781, 1.266, 1.426], [5.29, 4.465, 4.093], [2.295, 9.474, 0.315], [5.25, 0.804, 8.713], [1.999, 1.106, 11.001], [7.483, 1.656, 0.865], [5.155, 7.809, 3.222], [0.057, 1.209, 2.006], [7.513, 7.635, 5.297], [6.12, 2.339, 6.196], [4.429, 9.426, 3.416], [5.411, 3.795, 8.823], [1.075, 9.531, 4.813], [4.668, 1.667, 7.033], [7.356, 10.355, 4.242], [6.123, 2.263, 11.404], [5.888, 2.259, 9.676], [3.936, 8.035, 4.345], [9.197, 9.585, 8.736], [7.854, 9.361, 5.59], [3.516, 0.703, 1.913], [10.552, 11.222, 1.264], [6.341, 10.32, 5.691], [1.039, 2.496, 2.776], [0.448, 0.594, 0.362], [1.254, 9.456, 3.003]], "Si": [[2.189, 4.665, 9.977], [4.526, 4.988, 10.157], [9.05, 11.311, 9.702], [10.768, 4.209, 8.387], [6.382, 9.327, 2.736], [10.679, 8.651, 9.791], [6.971, 5.452, 3.727], [1.816, 4.351, 2.427], [7.373, 8.655, 8.75], [1.652, 2.59, 4.825], [4.625, 0.873, 3.604], [11.165, 8.512, 5.89], [8.498, 5.886, 5.457], [2.042, 7.935, 3.955], [10.914, 1.29, 10.114], [4.525, 3.374, 0.577], [6.068, 2.649, 4.207], [9.74, 6.695, 10.698], [4.462, 4.844, 5.874], [2.187, 9.866, 8.203], [4.152, 4.609, 2.509], [5.69, 9.353, 10.242], [0.372, 1.042, 6.247], [10.671, 2.952, 4.958], [2.96, 10.156, 2.112], [8.782, 0.291, 3.771], [0.533, 2.187, 8.217], [10.358, 2.974, 2.532], [10.026, 3.408, 10.503], [2.092, 4.727, 5.896], [1.079, 5.832, 4.113], [4.425, 6.792, 1.722], [6.155, 6.231, 0.201], [4.177, 7.4, 10.099], [1.247, 5.536, 0.498], [8.522, 7.537, 1.012], [10.427, 6.728, 4.491], [7.588, 6.586, 9.804], [6.293, 8.504, 6.68], [4.813, 0.684, 0.27], [7.401, 1.195, 8.837], [7.258, 4.399, 9.074], [10.374, 4.919, 0.805], [7.94, 2.182, 2.755], [8.006, 2.237, 6.879], [1.947, 10.751, 6.076], [2.62, 7.519, 0.414], [8.613, 11.408, 0.513], [7.76, 3.554, 11.327], [7.923, 5.265, 1.581], [3.197, 7.828, 8.014], [9.667, 8.297, 2.911], [8.779, 4.395, 7.24], [3.37, 1.077, 5.576], [0.66, 7.92, 8.007], [2.798, 10.757, 10.302], [0.326, 9.773, 0.298], [9.417, 9.863, 6.752], [2.485, 2.409, 9.463], [6.257, 0.402, 6.901], [7.206, 9.478, 0.618], [1.231, 5.575, 8.016], [9.515, 0.742, 5.907], [4.399, 7.219, 6.118]]}}, "structure_relaxed_by_dft": {"cubic_cell_side_angstrom": 11.442, "positions_angstrom": {"B": [[11.024, 9.697, 2.274], [4.381, 2.381, 8.593], [5.534, 10.576, 4.174], [3.231, 1.82, 0.607], [5.104, 3.388, 7.179], [8.059, 8.743, 3.984], [0.283, 10.435, 3.722], [6.674, 7.562, 3.91], [10.641, 11.358, 3.005], [4.807, 11.014, 9.878], [1.892, 1.034, 1.271], [5.157, 4.425, 4.119], [2.281, 9.502, 0.262], [5.24, 0.775, 8.713], [2.088, 1.091, 10.931], [7.513, 1.64, 0.873], [5.231, 7.771, 3.184], [0.255, 1.095, 2.068], [7.616, 7.662, 5.301], [6.133, 2.33, 6.167], [4.459, 9.426, 3.398], [5.415, 3.748, 8.82], [1.126, 9.491, 4.795], [4.644, 1.674, 6.982], [7.394, 10.406, 4.26], [6.182, 2.305, 11.401], [5.832, 2.212, 9.656], [3.969, 8.053, 4.366], [9.2, 9.566, 8.749], [7.925, 9.386, 5.591], [3.543, 0.702, 1.879], [10.541, 11.249, 1.309], [6.351, 10.282, 5.696], [0.67, 2.592, 2.899], [0.473, 0.538, 0.364], [1.263, 9.378, 2.926]], "Si": [[2.191, 4.663, 9.988], [4.512, 4.988, 10.142], [9.012, 11.278, 9.699], [10.721, 4.21, 8.466], [6.435, 9.364, 2.737], [10.695, 8.678, 9.835], [6.866, 5.313, 3.777], [1.737, 4.327, 2.461], [7.382, 8.628, 8.699], [1.552, 2.627, 4.914], [4.654, 0.85, 3.575], [11.198, 8.524, 5.933], [8.502, 5.862, 5.401], [2.079, 7.911, 3.911], [10.913, 1.217, 10.133], [4.594, 3.416, 0.595], [6.08, 2.653, 4.173], [9.706, 6.711, 10.693], [4.384, 4.807, 5.916], [2.245, 9.889, 8.175], [4.074, 4.595, 2.527], [5.736, 9.283, 10.231], [0.351, 1.016, 6.329], [10.616, 2.893, 5.043], [2.983, 10.125, 2.074], [8.839, 0.367, 3.802], [0.461, 2.178, 8.266], [10.199, 3.439, 2.619], [10.038, 3.323, 10.586], [2.012, 4.758, 5.959], [1.089, 5.844, 4.133], [4.366, 6.807, 1.721], [6.048, 6.267, 0.147], [4.134, 7.396, 10.072], [1.302, 5.536, 0.506], [8.545, 7.466, 1.082], [10.452, 6.745, 4.523], [7.57, 6.594, 9.762], [6.305, 8.47, 6.627], [4.88, 0.75, 0.093], [7.376, 1.18, 8.84], [7.238, 4.414, 9.098], [10.483, 4.991, 0.7], [8.031, 2.285, 2.751], [7.985, 2.264, 6.924], [1.953, 10.761, 6.056], [2.591, 7.559, 0.408], [8.615, 11.389, 0.518], [7.791, 3.583, 11.336], [7.63, 5.299, 1.558], [3.166, 7.804, 7.979], [9.697, 8.28, 2.914], [8.78, 4.433, 7.236], [3.336, 1.114, 5.52], [0.665, 7.955, 8.05], [2.851, 10.742, 10.254], [0.316, 9.793, 0.304], [9.48, 9.867, 6.77], [2.461, 2.416, 9.421], [6.23, 0.397, 6.865], [7.242, 9.421, 0.61], [1.182, 5.603, 8.086], [9.489, 0.769, 5.986], [4.402, 7.173, 6.111]]}}, "run_times": ["melt and quenches on learned NEPs in LAMMPS, and an anneal on PET-MAD-S 1.6, 6 runs (100 atoms): 5,330 to 5,554 s each on 4 vCPUs (AMD EPYC).", "r²SCAN+rVV10 relaxation in VASP, 6 runs (100 atoms): 430 to 584 s each on 16 vCPUs (AMD EPYC, Intel Xeon).", "r²SCAN response to a field in VASP, 2 runs (100 atoms): 1,564 to 6,594 s each on 16 vCPUs (AMD EPYC).", "r²SCAN+rVV10 force constants in VASP, 2 runs (100 atoms): 281 to 420 s each on 16 vCPUs (AMD EPYC, Intel Xeon).", "r²SCAN+rVV10 elastic constants in VASP, 6 runs (100 atoms): 489 to 862 s each on 16 vCPUs (AMD EPYC, Intel Xeon).", "HSE06 levels in VASP, 4 runs (100 atoms): 42 to 167 s each on 16 vCPUs (AMD EPYC, Intel Xeon).", "r²SCAN optical spectrum in VASP, 4 runs (100 atoms): 297 to 335 s each on 16 vCPUs (AMD EPYC).", "r²SCAN response to a field in VASP, with no result, 2 runs: 24 to 40 s each on 16 vCPUs (AMD EPYC, Intel Xeon)."]}